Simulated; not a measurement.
{"formula": "TlGaSe2", "space_group": "I4/mcm", "property": "large polarons", "method": {"name": "r²SCAN+rVV10, by Fröhlich's model and Feynman's solution of it, from the band masses, the Born charges and the vibrations at Γ, with the response to a field in r²SCAN", "program": "dft", "known_error": "In our tests on six simple semiconductors and halides, the electrons' coupling lay within 20% of the value that follows from measurements in five (listed by Devreese, arXiv:cond-mat/0004497) and was half of it in CuCl (whose measured phonon we took from memory), and holes, edges of d or f bands and compounds of Pb, Bi or Po weren't tested."}, "notes": ["Spin–orbit coupling is left out. Where an edge is made of the levels of Tl or Se, other than s levels, it can change that carrier's mass severalfold, and the other values change with the mass.", "Masses are in electron masses, at the polar phonons' energy from each band edge, and α is the Fröhlich coupling. The model leaves out short-range forces, which can trap a carrier whatever its α.", "Here k is in the reciprocal vectors of the cell that is given.", "The remaining notes are on the crystal's structure and ground state.", "The measured crystal that matches it was made under high pressure, and may be only metastable at normal pressure.", "Without spin–orbit coupling, a narrow gap in r²SCAN+rVV10 of a compound of Sb, Te, Hg or Tl can be too wide as well as too narrow.", "With spin–orbit coupling a gap in r²SCAN+rVV10 is usually too narrow, so it needn't be nearer the real one than the gap without."], "caution": "Some of these results are doubtful; see the notes after them.", "structure": {"cell": {"a": 8.025, "c": 6.42}, "sites": [["Tl", "4a", 0, 0, 0.25], ["Ga", "4b", 0, 0.5, 0.25], ["Se", "8h", 0.1613, 0.6613, 0]], "relaxed_in": "r²SCAN+rVV10", "starting_structure": "a measured one from the Crystallography Open Database"}, "values": {"electron_frohlich_coupling": null, "electron_polaron_binding_meV": null, "electron_polaron_mass_m_e": null, "hole_frohlich_coupling": null, "hole_polaron_binding_meV": null, "hole_polaron_mass_m_e": null, "mean_longitudinal_polar_phonon_meV": null}, "ground_state": {"method": "r²SCAN+rVV10", "program": "dft", "energy_above_hull_meV_per_atom": 0, "magnetic_order": "none"}, "notes_on_the_results": {"notes": ["A polar vibration is so soft that the coupling depends on small errors in the forces. The lowest polar one lies at 22 cm⁻¹, and its kinetic energy is 53% Tl, 33% Se and 15% Ga. Adding (2.5 meV)² to the square of each vibration's energy changes the coupling by more than our limit of 8%.", "ε∞ is 8.49 and ε₀ is 30.5, and 1/ε∞ − 1/ε₀, as a mean over directions, is 0.0813. The longitudinal polar modes that screen most lie between 4 and 32 meV. One mean stands for them only roughly. Of all this, only ε∞ counts as a value.", "Electrons, at the zone-boundary point k = (1, 0, 0): the conductivity mass is 0.36, and α uses ⟨√m⟩² = 0.36. Summed over the polar modes, α is 1.80, and with a mean phonon of 12 meV the length √(ħ/2mω) is 30.1 Å. The polaron is bound by 21.3 meV, and its mass is 0.51. None of these numbers for the electrons counts as a value, since they rest on that soft vibration.", "Holes, at the zone-boundary point k = (1, 0, 0): the conductivity mass is 0.58, and α uses ⟨√m⟩² = 0.76. Summed over the polar modes, α is 2.73, and with a mean phonon of 11 meV the length √(ħ/2mω) is 21.0 Å. The polaron is bound by 32.2 meV, and its mass is 1.4. With the band's anisotropy, the coupling is taken to add to the polaron's mass as α = 3.80 would in a round band. By direction and band, the masses run from about 0.37 to 8.7 or more, so one mass stands for them only roughly. None of these numbers for the holes counts as a value, since they rest on that soft vibration.", "The lowest vibration at Γ, at 19 cm⁻¹, is too near zero to tell whether the crystal would distort.", "With so narrow a calculated gap, ε∞ and a light band's mass can be far off, and the polarons' values with them."]}, "run_times": {"this_property": ["r²SCAN+rVV10 finite-difference Γ-point phonons with their ground state, 2 runs (8 atoms): 34 s (192 k-points) and 2.1 min (9×9×9 k-mesh) on 16 vCPUs (AMD EPYC).", "r²SCAN DFPT permittivity and Born charges with their ground state (8 atoms, 192 k-points, 8×8×8 k-mesh for the density and further k-points of its own for the field's response): 45 s on 16 vCPUs (AMD EPYC).", "r²SCAN+rVV10 single point with band energies, 4 runs (8 atoms, 5×5×5 k-mesh): from 9 s (bands at 5 k-points) to 15 s (bands at 49 k-points) on 4 vCPUs (AMD EPYC), summing to 47 s.", "Together these used 59 vCPU-minutes."]}}